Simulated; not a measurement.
{"formula": "K3VF6", "space_group": "C2/m", "property": "magnetic ground state among collinear orders", "method": {"name": "r²SCAN+U (U = 1 eV on V)", "program": "dft", "known_error": "On oxides and halides with a U in our tests, it told rightly whether a magnet has a net moment or is an antiferromagnet in 158 of 184, missed measured ordered moments by 0.3 μB on average, and gave an order to 10 of 11 that really have none. Its competing phases and elements may have used one too. Put on one zero, their energies agreed within 0.13 meV per atom in nine of ten, but about one magnetic run in fifty ended in another state."}, "notes": ["The moments are spins alone, and a site's is that within a sphere whose radius is about 0.4 of its atom's shortest bond.", "In our tests on five chlorides and bromides, the gap in r²SCAN with a U was up to 1.5 eV too narrow. We have tested no fluoride, whose gap may be several eV too narrow.", "With a U, an order of the d orbitals can distort a crystal far more than it really does."], "caution": "Some of these results are doubtful; see the notes after them.", "values": {"magnetic_order": "ferromagnetic", "kind_of_order_is_decided_in_this_method": false, "net_moment_μB_per_formula_unit": 2.0, "magnetisation_T": 0.14, "site_moments_μB": {"V": 1.54}}, "structure": {"cell": {"a": 10.429, "b": 6.074, "c": 6.266, "beta": 123.52}, "sites": [["K", "2a", 0, 0, 0], ["K", "4i", 0.241, 0, 0.7279], ["V", "2d", 0, 0.5, 0.5], ["F", "4i", 0.2918, 0, 0.1943], ["F", "8j", 0.0577, 0.2744, 0.347]], "relaxed_in": "r²SCAN+U (U = 1 eV on V)", "starting_structure": "a calculated one from the Materials Cloud three-dimensional crystals database, as copied in the data set Massive Atomic Diversity"}, "ground_state": {"method": "r²SCAN+U", "program": "dft", "energy_above_hull_meV_per_atom": 5}, "notes_on_the_results": {"notes": ["The lowest orders that were compared lie within 1 meV per magnetic atom of each other, so in this method the crystal would order only below about 10 K, if at all, unless other pairs of spins couple more strongly.", "In a separate calculation of its elastic constants at 0 K, a strain lowered the structure's energy, so it came out mechanically unstable. These values are for it undistorted.", "The crystal's relaxation moved far from the starting structure.", "The crystal's relaxation began in space group Fm-3m with 10 atoms in the primitive cell, and didn't keep that symmetry.", "The crystal lies 5 meV per atom above another structure of this formula, one built by analogy in space group P2_1/c.", "The magnetic order is undecided, since the lowest states are too close to rank with confidence. One of them has opposed spins and no net moment, and the values are for another.", "This is the lowest state found from seven collinear starts. With the full k-points, and relaxed only where that promised a gain, the best other state, in which the share of V–V pairs that are opposed is half at 6.03 Å and all at 6.27 Å, lies within 0.1 meV per V of it.", "The electrons with a U may settle in several states, and this is the lowest that a search found in this cell. The orbitals with a U have less symmetry than the starting structure, and the atoms were free to follow. A run that starts from free atoms' orbitals, with high parallel spins, ends instead in a metal. That lies 57 meV per atom above the lowest state that a search of the orbitals finds, with both on a starting guess that a learned potential had relaxed and DFT hadn't."]}}